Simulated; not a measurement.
{"formula": "Ba2FeSbO6", "space_group": "Fm-3m", "property": "electric field gradients and quadrupole couplings", "method": {"name": "r²SCAN+U (U = 2.5 eV on Fe)", "program": "dft", "known_error": "In our tests on 74 crystals, none a known magnet or with a U, 83 quadrupole couplings lay typically 10% from the measured ones, but small ones can be far off, and in four salts with nearly degenerate d orbitals Fe's Mössbauer splittings were mostly 1.6 to 3 times too large."}, "notes": ["The gradients are for atoms at rest. Vzz is the tensor's principal value of largest size. A coupling is the size of eQVzz/h, for the isotope's tabulated quadrupole moment Q (Stone, IAEA, INDC(NDS)-0833, 2021).", "Spin–orbit coupling is left out, which can move the gradients at and beside Sb. In our tests it moved some heavy elements' by next to nothing, and Bi's in Bi₂Se₃ by over half.", "The gradients are those of the magnetic state, whose order, uneven filling of the orbitals or slight distortion can give a site a gradient or an asymmetry that the structure's symmetry forbids. Where it makes a site's atoms differ, the largest is given. An NQR line leaves out the hyperfine field of that order, which would split it.", "The remaining notes are on the crystal's structure and ground state.", "In our tests on oxides, the gap in r²SCAN with a U missed measured ones by 0.5 eV on average, and was about as often too wide as too narrow.", "r²SCAN+U can choose the wrong magnetic order, or give one to a crystal that really has none."], "structure": {"cell": {"a": 8.111}, "sites": [["Ba", "8c", 0.25, 0.25, 0.25], ["Fe", "4a", 0, 0, 0], ["Sb", "4b", 0.5, 0.5, 0.5], ["O", "24e", 0.253, 0, 0]], "relaxed_in": "r²SCAN+U (U = 2.5 eV on Fe)", "starting_structure": "a calculated one from the Alexandria database"}, "values": {"sites": {"Ba": {"Vzz_1e21_V_per_m2": -0.059, "asymmetry": 0.0, "isotope": "137Ba", "quadrupole_coupling_size_MHz": 0.339, "highest_NQR_line_MHz": 0.17}, "Fe": {"Vzz_1e21_V_per_m2": -0.069, "asymmetry": 0.0}, "Sb": {"Vzz_1e21_V_per_m2": 0.065, "asymmetry": 0.0, "isotope": "121Sb", "quadrupole_coupling_size_MHz": 0.857, "highest_NQR_line_MHz": 0.257}, "O": {"Vzz_1e21_V_per_m2": 10.9, "asymmetry": 0.0, "Vzz_axis": "along ⟨100⟩ (along its bonds to Fe and Sb)", "isotope": "17O", "quadrupole_coupling_size_MHz": 6.74, "highest_NQR_line_MHz": 2.02}}}, "ground_state": {"method": "r²SCAN+U", "program": "dft", "energy_above_hull_meV_per_atom": 0, "magnetic_order": "antiferromagnetic"}, "notes_on_the_results": {"notes": ["Among the atoms of O, Vzz lies along 3 different directions.", "By Löwdin's projections, O's p orbital along the axis of Vzz holds 1.54 electrons, and the two across it 1.77 each on average. These counts move charge from anions to cations, so they compare only between sites with like neighbours, and to about 0.03 electron. In our tests such counts followed large changes of a gradient, but not always those of about 10%."]}, "run_times": {"this_property": ["r²SCAN+U single point with electric field gradients (20 atoms, 150 k-points, spin-polarised): 18 s on 16 vCPUs (AMD EPYC).", "r²SCAN+U single point (20 atoms, 150 k-points, spin-polarised): 25 s on 16 vCPUs (AMD EPYC).", "Together these used 11 vCPU-minutes."]}}